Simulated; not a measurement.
{"formula": "CsYCoS3", "space_group": "Cmcm", "property": "electric field gradients and quadrupole couplings", "method": {"name": "r²SCAN+rVV10", "program": "dft", "known_error": "In our tests on 74 crystals, none a known magnet or with a U, 83 quadrupole couplings lay typically 10% from the measured ones, but small ones can be far off, and in four salts with nearly degenerate d orbitals Fe's Mössbauer splittings were mostly 1.6 to 3 times too large."}, "notes": ["The gradients are for atoms at rest. Vzz is the tensor's principal value of largest size. A coupling is the size of eQVzz/h, for the isotope's tabulated quadrupole moment Q (Stone, IAEA, INDC(NDS)-0833, 2021). A site's number counts its element's sites in the structure's order.", "The gradients are those of the magnetic state, whose order, uneven filling of the orbitals or slight distortion can give a site a gradient or an asymmetry that the structure's symmetry forbids. Where it makes a site's atoms differ, the largest is given. An NQR line leaves out the hyperfine field of that order, which would split it.", "The remaining notes are on the crystal's structure and ground state.", "Without a U, the gap in r²SCAN+rVV10 of a compound with moments on an open d shell can be several times too narrow.", "r²SCAN+rVV10 can choose the wrong magnetic order, or give one to a crystal that really has none."], "caution": "Some of these results are doubtful; see the notes after them.", "values": {"sites": {"Cs": {"Vzz_1e21_V_per_m2": 6.79, "asymmetry": 0.69, "isotope": "133Cs", "quadrupole_coupling_size_MHz": 0.563, "highest_NQR_line_MHz": 0.114}, "Y": {"Vzz_1e21_V_per_m2": 3.88, "asymmetry": 0.29}, "Co": {"Vzz_1e21_V_per_m2": -2.24, "asymmetry": 0.99, "isotope": "59Co", "quadrupole_coupling_size_MHz": 22.8, "highest_NQR_line_MHz": 4.36}, "S1": {"Vzz_1e21_V_per_m2": 5.11, "asymmetry": 0.34, "isotope": "33S", "quadrupole_coupling_size_MHz": 8.58, "highest_NQR_line_MHz": 4.37}, "S2": {"Vzz_1e21_V_per_m2": 5.08, "asymmetry": 0.24, "isotope": "33S", "quadrupole_coupling_size_MHz": 8.53, "highest_NQR_line_MHz": 4.3}}}, "structure": {"cell": {"a": 3.955, "b": 15.238, "c": 10.478}, "sites": [["Cs", "4c", 0, 0.2617, 0.25], ["Y", "4a", 0, 0, 0], ["Co", "4c", 0, 0.5358, 0.25], ["S", "4c", 0, 0.951, 0.25], ["S", "8f", 0, 0.385, 0.5655]], "relaxed_in": "r²SCAN+rVV10", "starting_structure": "a calculated one from the Alexandria database"}, "ground_state": {"method": "r²SCAN+rVV10", "program": "dft", "energy_above_hull_meV_per_atom": 0, "magnetic_order": "antiferromagnetic"}, "notes_on_the_results": {"notes": ["By Löwdin's projections, Co's d orbitals hold 7.48 electrons, and dxy + dx²−y² − (dxz + dyz)/2 − dz² is +0.02, with z along the axis of Vzz. These counts move charge from anions to cations, so they compare only between sites with like neighbours, and to about 0.03 electron. A positive imbalance makes Vzz more positive, but uneven p orbitals, which aren't counted, often outweigh it.", "Where the asymmetry is near 1, Vzz's sign and axis say little."]}, "run_times": {"this_property": ["r²SCAN+rVV10 single point with electric field gradients (24 atoms, 60 k-points, spin-polarised): 59 s on 16 vCPUs (Intel Xeon).", "r²SCAN+rVV10 single point (24 atoms, 60 k-points, spin-polarised): 68 s on 16 vCPUs (Intel Xeon).", "Together these used 34 vCPU-minutes."]}}